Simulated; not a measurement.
{"formula": "FrRbSb3", "space_group": "Fmmm", "property": "electric field gradients and quadrupole couplings", "method": {"name": "r²SCAN+rVV10", "program": "dft", "known_error": "In our tests on 74 crystals, 83 quadrupole couplings of various elements lay typically 10% from the measured ones, and within 25% four times in five, though small ones can be far off."}, "notes": ["The gradients are for atoms at rest. Vzz is the tensor's principal value of largest size. A coupling is the size of eQVzz/h, for the isotope's tabulated quadrupole moment Q (Stone, IAEA, INDC(NDS)-0833, 2021). A site's number counts its element's sites in the structure's order.", "Spin–orbit coupling is left out, which can move the gradients at and beside Sb. In our tests it moved some heavy elements' by next to nothing, and Bi's in Bi₂Se₃ by over half.", "We haven't compared a gradient at Fr with measurement, so the known error doesn't cover it.", "The remaining notes are on the crystal's structure and ground state.", "Nearly all the compounds of Fr from which the hull is built are copies of like elements' compounds, so a missing competing phase is likelier than usual."], "caution": "The crystal's structure or ground state is in some doubt; see the notes after the results.", "structure": {"cell": {"a": 9.247, "b": 11.248, "c": 17.504}, "sites": [["Fr", "8f", 0.25, 0.25, 0.25], ["Rb", "8h", 0, 0.2395, 0], ["Sb", "8i", 0, 0, 0.1552], ["Sb", "16n", 0.2647, 0, 0.0794]], "relaxed_in": "r²SCAN+rVV10", "starting_structure": "a guess, made by putting other elements into another crystal's structure, with its cell estimated from like compounds, by learned potentials and a fit to DFT's volumes"}, "values": {"sites": {"Fr": {"Vzz_1e21_V_per_m2": 13.7, "asymmetry": 0.13}, "Rb": {"Vzz_1e21_V_per_m2": 1.77, "asymmetry": 0.78, "isotope": "87Rb", "quadrupole_coupling_size_MHz": 5.71, "highest_NQR_line_MHz": 3.13}, "Sb1": {"Vzz_1e21_V_per_m2": -28.8, "asymmetry": 0.6, "Vzz_axis": "along b", "isotope": "121Sb", "quadrupole_coupling_size_MHz": 378, "highest_NQR_line_MHz": 107}, "Sb2": {"Vzz_1e21_V_per_m2": -29.6, "asymmetry": 0.46, "Vzz_axis": "along b", "isotope": "121Sb", "quadrupole_coupling_size_MHz": 389, "highest_NQR_line_MHz": 112}}}, "ground_state": {"method": "r²SCAN+rVV10", "program": "dft", "energy_above_hull_meV_per_atom": 24, "magnetic_order": "none"}, "notes_on_the_results": {"notes": ["By Löwdin's projections, Sb1's p orbital along the axis of Vzz holds 1.55 electrons, and the two across it 1.09 each on average; Sb2's p orbital along the axis of Vzz holds 1.53 electrons, and the two across it 1.06 each on average. These counts move charge from anions to cations, so they compare only between sites with like neighbours, and to about 0.03 electron. In our tests such counts followed large changes of a gradient, but not always those of about 10%.", "The remaining notes are on the crystal's structure and ground state.", "In r²SCAN+rVV10, a gap as narrow as this crystal's is often half the real one, or less."]}, "run_times": {"this_property": ["r²SCAN+rVV10 single point with electric field gradients (10 atoms, 96 k-points): 61 s on 4 vCPUs (Intel Xeon).", "r²SCAN+rVV10 single point (10 atoms, 96 k-points): 90 s on 4 vCPUs (Intel Xeon).", "Together these used 10 vCPU-minutes."]}}